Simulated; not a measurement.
{"formula": "LiYF4", "space_group": "I4_1/a", "property": "the elastic constants, and the bulk, shear and Young's moduli, in HSE06+D3", "method": {"name": "small strains in HSE06, starting from the crystal as relaxed in HSE06+D3", "program": "dft", "run_in": "HSE06+D3", "as_run": ["The DFT code strained the relaxed crystal in HSE06+D3. Its stresses are corrected for a coarse k-mesh by runs of r²SCAN+rVV10."], "in_general": "The crystal is relaxed in HSE06, with D3 dispersion if its ground state is in HSE06+D3 or has layers, chains or molecules, and strained slightly along each independent direction, in its magnetic order. Each cell's atoms are relaxed on a coarse k-mesh, and r²SCAN's change of stress on a fine one corrects for that, except in magnetic, correlated or nearly gapless insulators. The moduli are Hill's means at 0 K. The DFT code relaxes the crystal and each strained cell's atoms, and gives the stresses. Our own scripts combine them and fit the constants."}, "notes": ["The DFT code strained the relaxed crystal in HSE06+D3. Its stresses are corrected for a coarse k-mesh by runs of r²SCAN+rVV10."], "values": {"bulk_modulus_in_HSE06+D3_in_GPa": 90, "shear_modulus_in_HSE06+D3_in_GPa": 36, "Young's_modulus_in_HSE06+D3_in_GPa": 94}, "structure": {"origin_choice": 2, "cell": {"a": 5.124, "c": 10.678}, "sites": [["Li", "4a", 0, 0.25, 0.125], ["Y", "4b", 0, 0.25, 0.625], ["F", "16f", 0.1637, 0.0297, 0.7938]], "relaxed_in": "HSE06+D3", "starting_structure": "a measured one from the Crystallography Open Database"}, "notes_on_the_results": {"notes": ["Elastic constants in GPa (atoms relaxed under strains of about 1%, x along a and y in the plane of a and b): C₁₁ = 132, C₁₂ = 59.3, C₁₃ = 66.4, C₃₃ = 175, C₄₄ = 42.0, C₆₆ = 25.4, C₁₆ = 13.3.", "A polycrystal, by Hill's mean: bulk modulus 90.3 GPa, shear modulus 35.5 GPa, Young's modulus 94.2 GPa, Poisson's ratio 0.33.", "Held at the hybrid's lattice and not its own, and with its atoms relaxed, r²SCAN+rVV10 gives a bulk modulus of 93.0 GPa and a shear modulus of 32.9 GPa."]}, "run_times": {"this_calculation": ["r²SCAN+rVV10 relaxation in a fixed cell for the elastic constants, 5 runs (12 atoms, 128 k-points): from 13 s (4 steps) to 54 s (6 steps) on 16 vCPUs, summing to 2.4 min.", "HSE06+D3 relaxation in a fixed cell for the elastic constants, 4 runs (12 atoms, 3×3×3 k-mesh): from 50 s (5 steps) to 2.3 min (3 steps) on 16 vCPUs, summing to 6.1 min.", "r²SCAN+rVV10 single point for the elastic constants, 6 runs (12 atoms): from 6 s (3×3×3 k-mesh) to 10 s (128 k-points) on 4 vCPUs (AMD EPYC), summing to 46 s.", "r²SCAN+rVV10 single point for the elastic constants, 2 runs (12 atoms, 128 k-points): 6 to 7 s each on 16 vCPUs (AMD EPYC).", "Together these used 2.4 vCPU-hours."]}}